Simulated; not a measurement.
{"formula": "Cs3Sr2CaF9", "space_group": "P-3m1", "property": "spin–orbit splittings at the band edges", "method": {"name": "r²SCAN with spin–orbit coupling", "program": "dft", "known_error": "In our tests on 11 semiconductors with no atom heavier than tellurium, r²SCAN's split-off energies were typically 5% under the measured ones (in Carrier and Wei, arXiv:cond-mat/0403409), while its gaps are usually too narrow, and its spin splittings have had only one test against measurement (Sakano et al., arXiv:1205.3005)."}, "notes": ["The bands, and so the gap, were made self-consistent with spin–orbit coupling, with no atom moved.", "The crystal has an inversion, which with time reversal keeps every level twofold, so no band's spins are split.", "The remaining notes are on the crystal's structure and ground state.", "The gap of a halide in r²SCAN is typically 25 to 35% too narrow, by our tests."], "structure": {"cell": {"a": 6.612, "c": 8.107}, "sites": [["Cs", "1a", 0, 0, 0], ["Cs", "2d", "1/3", "2/3", 0.3339], ["Sr", "2d", "1/3", "2/3", 0.8253], ["Ca", "1b", 0, 0, 0.5], ["F", "3e", 0.5, 0, 0], ["F", "6i", 0.1609, 0.8391, 0.6589]], "relaxed_in": "r²SCAN", "starting_structure": "a calculated one from the Alexandria database"}, "values": {"r²SCAN_gap_without_the_coupling_eV": 7.46, "r²SCAN_gap_with_the_coupling_eV": 7.45, "valence_top_at": "A", "conduction_bottom_at": "Γ", "valence_spin_splitting_meV": 0, "valence_spin_splitting_coefficient_α_eV_Å": 0, "conduction_spin_splitting_meV": 0, "conduction_spin_splitting_coefficient_α_eV_Å": 0}, "ground_state": {"method": "r²SCAN", "program": "dft", "energy_above_hull_meV_per_atom": 13, "magnetic_order": "none"}, "notes_on_the_results": {"notes": ["Without the coupling, neither edge is a threefold level that lies clear of the other bands, so no split-off energy is given."]}, "run_times": {"this_property": ["r²SCAN+SOC single point with band energies (15 atoms, 36 k-points, with a search for the band edges over many further k-points): 19 s on 16 vCPUs (Intel Xeon)."]}}